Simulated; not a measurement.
{"formula": "ZrRu", "space_group": "Pm-3m", "property": "relaxed structure and ground state", "method": {"name": "BEEF-vdW", "program": "VASP 6.6.1", "in_general": "The crystal is relaxed with density functional theory in VASP, a plane-wave PAW code, using BEEF-vdW, a nonlocal van der Waals functional that was trained on molecules, solids and surfaces, with spin. DFT starts from a learned potential's guess (PET-MAD or PET-OMat) where that lies near the starting structure, and from the starting structure too where the guess goes far. A few collinear magnetic orders are tried wherever a moment survives, and the relaxation keeps the starting symmetry unless such an order lowers it. All this is at 0 K, for perfectly ordered crystals, without zero-point energy, spin–orbit coupling or a Hubbard U. VASP gives the energies, forces and stresses, and our own optimiser moves the atoms and the cell, with the stress corrected for the finite cutoff."}, "values": {"volume_Å3_per_atom": 17.61, "density_g_per_cm3": 9.06, "formation_energy_eV_per_atom": -0.679, "band_gap_eV": 0.0, "magnetic_order": "none"}, "structure": {"cell": {"a": 3.278}, "sites": [["Zr", "1a", 0, 0, 0], ["Ru", "1b", 0.5, 0.5, 0.5]], "relaxed_in": "BEEF-vdW", "starting_structure": "a measured one from the Crystallography Open Database", "before_relaxation": {"space_group": "Pm-3m", "cell": {"a": 3.25}, "sites": [["Zr", "1a", 0, 0, 0], ["Ru", "1b", 0.5, 0.5, 0.5]]}}, "measured": ["Measured at an unlisted temperature: a = 3.250 Å (Zeitschrift für Metallkunde 54, 455, 1963; COD 1539013). The relaxed volume is 2.6% larger."], "notes_on_the_results": {"notes": ["Relaxed ZrRu: space group Pm-3m, 2 atoms in the primitive cell, 17.61 Å³ per atom, 9.06 g/cm³", "Neighbours: Zr has 8 Ru at 2.84 Å and 6 Zr at 3.28 Å. Ru has 8 Zr at 2.84 Å and 6 Ru at 3.28 Å.", "Formation energy: −0.679 eV per atom, from hcp Zr (space group P6_3/mmc) and hcp Ru (space group P6_3/mmc).", "Magnetism: no moments. No lower state came from starting with parallel spins.", "Band gap (BEEF-vdW): none, so it is a metal. Its electrons could fill whole bands, but these overlap the next by at least 1.54 eV. The density of states at the Fermi level, averaged over about 0.1 eV, is 0.29 per eV per atom."]}, "run_times": {"this_calculation": ["VASP, BEEF-vdW single point, 3 runs (2 atoms, light settings): from 20 s (1,024 k-points) to 30 s (128 k-points, spin-polarised) on 16 vCPUs, summing to 73 s.", "The learned potential PET-OMat, finite-difference Hessian to precondition DFT's relaxation, 2 runs (2 atoms): 7 to 9 s each on 4 vCPUs (AMD EPYC).", "VASP, BEEF-vdW relaxation, 2 runs (2 atoms, 3 steps): 50 s (1,372 k-points) and 64 s (3,456 k-points) on 16 vCPUs (AMD EPYC).", "VASP, BEEF-vdW single point with band energies (2 atoms, 1,372 k-points, bands at 140 k-points): 25 s on 16 vCPUs (AMD EPYC).", "Together these used 58 vCPU-minutes."]}}